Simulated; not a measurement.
{"formula": "ZnIn2SnAs4", "space_group": "I-42m", "property": "refractive index and optical absorption", "method": {"name": "r²SCAN+rVV10 by independent particles, moved to HSE06's gap, without excitons, local fields, phonons or spin–orbit coupling", "program": "dft", "known_error": "In our tests on 54 crystals with direct gaps over 1.2 eV, it missed the refractive index measured below the gap by 3% on average, while Abbe numbers were about a quarter too high, and absorption near the edge was often only half the measured."}, "notes": ["The remaining notes are on the crystal's structure and ground state.", "The ground state's two gaps alone don't show whether spin–orbit coupling has inverted the bands.", "With spin–orbit coupling a gap in r²SCAN+rVV10 is usually too narrow, unless the bands are inverted, so it needn't be nearer the real one than the gap without."], "caution": "Some of these results are doubtful; see the notes after them.", "structure": {"cell": {"a": 5.958, "c": 11.958}, "sites": [["Zn", "2a", 0, 0, 0], ["In", "4d", 0, 0.5, 0.25], ["Sn", "2b", 0, 0, 0.5], ["As", "8i", 0.2389, 0.2389, 0.1193]], "relaxed_in": "r²SCAN+rVV10", "starting_structure": "a calculated one from the Materials Project"}, "values": {"refractive_index_at_long_wavelengths": 3.51, "electronic_permittivity": 12.3, "refractive_index_at_589_nm": 4.08, "refractive_index_at_589_nm_by_polarisation": {"across c": 4.09, "along c": 4.07}, "birefringence_at_long_wavelengths": 0.027, "birefringence_at_589_nm": 0.019, "abbe_number": null, "onset_of_direct_absorption_at_1_per_μm_eV": 0.63, "onset_above_band_gap_eV": 0.07, "onset_of_direct_absorption_at_10_per_μm_eV": 1.97, "direct_absorption_at_589_nm_per_μm": 13, "efficiency_of_an_ideal_solar_cell_0.5_μm_thick_by_direct_absorption_percent": 16.2}, "ground_state": {"method": "r²SCAN+rVV10", "program": "dft", "energy_above_hull_meV_per_atom": 6, "magnetic_order": "none"}, "notes_on_the_results": {"notes": ["Every transition is moved up by 0.35 eV, which makes the least direct gap 0.56 eV, as in HSE06. That is also its band gap.", "The transition across r²SCAN+rVV10's least direct gap, at Γ, is allowed: its Kane energy 2|p|²/m is 9.5 eV, as a mean over polarisations (14 across c and 0.00 along c). That is summed over the 2 transitions within about 0.03 eV of the lowest. Another strong transition lies only 0.04 eV higher, and isn't counted.", "The polarisations' onsets lie close together: their spread, from where one reaches 1 per μm to where all do, is 0.05 eV.", "Up to 8 eV, the mean ε₂, smoothed, has peaks of 11 at 2.5 eV and 21 at 4.7 eV.", "Light of 589 nm lies above the direct gap, so the index there is the real part of a complex one, which we haven't tested and which can change fast with the wavelength. The mean index doesn't rise from 656 nm to 486, where it is 3.89 and 3.70, so it has no Abbe number.", "Sunlight (AM1.5G) offers 64.5 mA/cm² above the band gap of 0.56 eV, of which a film 500 nm thick on a mirror, with no reflection at its front, absorbs 60.2. With only the radiative loss of a perfect absorber with that gap, a film's efficiency would be 16.2%. That is as uncertain as the absorption near the edge.", "The shift exceeds the gap that it corrects, so the strength of the absorption near the edge is uncertain.", "Spin–orbit coupling, which is left out, narrows the least direct gap by 0.13 eV, and may move the onsets by as much.", "The onsets share the error of HSE06's gap. In our tests on 27 semiconductors to which it gave under 1 eV, HSE06 missed the measured gap by 0.2 eV on average.", "The remaining notes are on the crystal's structure and ground state.", "In r²SCAN+rVV10, a gap as narrow as this crystal's is often half the real one, or less."]}, "run_times": {"this_property": ["HSE06 single point (8 atoms, 75 k-points): 36 s on 16 vCPUs (Intel Xeon).", "HSE06 single point with band energies (8 atoms, 75 k-points, bands at 3 k-points): 57 s on 16 vCPUs (AMD EPYC).", "r²SCAN+rVV10 single point with independent-particle optics, 2 runs (8 atoms, 147 k-points): 43 s (1 k-point for the optics, 11 empty bands) and 3.4 min (39 empty bands) on 4 vCPUs (AMD EPYC).", "Together these used 41 vCPU-minutes."]}}